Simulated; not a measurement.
{"formula": "Tl3Bi3PaS8", "space_group": "R-3m", "property": "magnetic ground state among collinear orders", "method": {"name": "r²SCAN+rVV10", "program": "dft", "known_error": "On compounds of Ce, Yb and the actinides in our tests, it told rightly whether a magnet has a net moment or is an antiferromagnet in 29 of 41, and gave moments to 30 of 43 that have no magnetic order. Its competing phases and elements may have used any of our builds. Put on one zero, their energies agreed within 0.13 meV per atom in nine of ten, but about one magnetic run in fifty ended in another state."}, "notes": ["The moments are spins alone, and a site's is that within a sphere whose radius is about 0.4 of its atom's shortest bond.", "The values with spin–orbit coupling rest on a further run, with no atom moved and the spins started along c. All the others leave it out.", "Few compounds of Pa have been made, so a missing competing phase is likelier than usual.", "A partly filled 5f shell has several states in r²SCAN, and a calculation can end in one that is up to 0.1 eV per atom above the lowest, with another gap and another ranking of the magnetic orders.", "The moments on protactinium are the spins alone, without the orbital moment, which opposes the spin and is usually as large or larger. The real moments on protactinium, and their order, may be quite different, or they may vanish.", "r²SCAN puts the filled 5f levels of protactinium too high and the empty ones too low, so the real gap may be much wider than r²SCAN's."], "caution": "Some of these results are doubtful; see the notes after them.", "values": {"magnetic_order": "antiferromagnetic", "kind_of_order_is_decided_in_this_method": true, "net_moment_μB_per_formula_unit": 0.0, "site_moments_μB": {"Pa": [0.85, -0.85]}, "with_spin_orbit": {"sizes_of_spin_moments_μB": {"Pa": 0.62}}, "without_it_on_the_same_k_points": {"sizes_of_spin_moments_μB": {"Pa": 0.85}}, "list_of_orders": [{"order": "the ground state's order (spins opposed in 2/3 of the Pa–Pa pairs at 8.14 Å and 2/3 at 8.79 Å)", "energy_meV_per_magnetic_atom": -5.7}, {"order": "spins opposed in 2/3 of the Pa–Pa pairs at 8.14 Å and 1/3 at 8.79 Å", "energy_meV_per_magnetic_atom": -5.6}, {"order": "spins opposed in none of the Pa–Pa pairs at 8.14 Å and all at 8.79 Å", "energy_meV_per_magnetic_atom": -2.7}, {"order": "parallel spins", "energy_meV_per_magnetic_atom": 0}]}, "structure": {"cell": {"a": 8.142, "c": 22.281}, "sites": [["Tl", "9d", 0.5, 0, 0.5], ["Bi", "9e", 0.5, 0, 0], ["Pa", "3a", 0, 0, 0], ["S", "6c", 0, 0, 0.2625], ["S", "18h", 0.1619, 0.8381, 0.0682]], "relaxed_in": "r²SCAN+rVV10", "starting_structure": "a calculated one from the Alexandria database"}, "ground_state": {"method": "r²SCAN+rVV10", "program": "dft", "energy_above_hull_meV_per_atom": 25}, "notes_on_the_results": {"notes": ["By their coarse meshes of k-points, the list's energies can be several meV off.", "Spins are opposed in 2/3 of the Pa–Pa pairs at 8.14 Å and in 2/3 at 8.79 Å. The spins form alternating (012) layers, 6.0 Å apart. With its spins parallel, the net moment is 0.94 μB per formula unit, which counts the spin outside the spheres too.", "This is the lowest state found from seven collinear starts. The list's distances and energies, per Pa, are from rougher runs with fewer k-points, on the structure relaxed from parallel spins. With the full k-points, and relaxed only where that promised a gain, this state lies 6.9 meV per Pa below parallel spins. Relaxing this order promised next to no gain, so its structure is the one to which the parallel start relaxed. The list leaves out the state without moments, which lies at +310."]}}